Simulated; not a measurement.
{"formula": "Mn2P4O13", "space_group": "C2/c", "property": "orbital make-up of the electronic states", "method": {"name": "r²SCAN+U+rVV10 (U = 1.7 eV on Mn), with Löwdin's projections of the states", "program": "our DFT code", "known_error": "In our tests on eleven compounds of Cr to Ni, VASP's U, which acts on other orbitals than our DFT code's, gave the d states 1 to 9 points more of the valence edge, in one made the lowest empty state another band's, and moved the d states' centre up by up to 0.4 eV and the anion's p down by up to 0.6 in the five where those were compared, while another choice of orbitals often changes a share by 10 to 60% of itself."}, "notes": ["Our DFT code projects the states on free atoms' orbitals, made orthogonal by Löwdin's method, and our own script averages over energy, so counts and shares are approximate.", "A shell's centre is the mean energy of the middle 80% of its filled states, over all its element's atoms, and its marks are the means around their 10% and 90% points. Its count includes its share of the bonds, so a formally empty shell has one too.", "Energies are from the valence-band top, and states are counted down to −12 eV. A shell may have gaps between its marks, so its centre is a mean and needn't be a level. Weight in a distant band can pull a mark far out, and the centre too.", "The U lowers the filled states of the shell that it acts on and raises the empty ones, so these figures depend on its size.", "The shares of the highest filled and the lowest empty state are means over any states that are degenerate with them. Those within 0.3 eV can differ, since a flatter band nearby can outweigh that state.", "The rest of the states lies in shells that aren't named, such as most elements' outer s, or in no orbital, as between the atoms. Most metals' empty p shells aren't projected on, so their neighbours' counts and shares take in part of that weight.", "The remaining notes are on the crystal's structure and ground state.", "In our tests on oxides, the gap in r²SCAN with a U missed measured ones by 0.5 eV on average, and was about as often too wide as too narrow.", "r²SCAN+U+rVV10 can choose the wrong magnetic order, or give one to a crystal that really has none."], "caution": "Some of these results are doubtful; see the notes after them.", "structure": {"cell": {"a": 12.792, "b": 6.115, "c": 14.922, "beta": 123.52}, "sites": [["Mn", "8f", 0.1654, 0.0569, 0.0928], ["P", "8f", 0.0553, 0.2332, 0.8628], ["P", "8f", 0.1637, 0.4375, 0.6485], ["O", "4e", 0, 0.8866, 0.25], ["O", "8f", 0.0604, 0.0543, 0.9356], ["O", "8f", 0.0519, 0.4013, 0.6647], ["O", "8f", 0.1689, 0.3599, 0.8944], ["O", "8f", 0.2187, 0.0377, 0.2394], ["O", "8f", 0.1705, 0.2506, 0.5853], ["O", "8f", 0.1271, 0.3569, 0.0815]], "relaxed_in": "r²SCAN+U+rVV10 (U = 1.7 eV on Mn)", "starting_structure": "a calculated one from the Materials Project"}, "values": {"filled_shells": {"Mn 3d": {"electrons_per_atom": 4.8, "centre_eV": -3.12, "lower_mark_eV": -6.0, "upper_mark_eV": -0.6}, "P 3p": {"electrons_per_atom": 1.1, "centre_eV": -5.86, "lower_mark_eV": -10.0, "upper_mark_eV": -2.1}, "O 2p": {"electrons_per_atom": 5.0, "centre_eV": -3.25, "lower_mark_eV": -7.3, "upper_mark_eV": -0.8}}, "shares_within_0.3_eV_of_the_valence_band_top_percent": {"O 2p": 69, "Mn 3d": 26, "P 3p": 1, "the rest": 4}, "shares_within_0.3_eV_of_the_conduction_band_bottom_percent": {"Mn 3d": 59, "O 2p": 28, "P 3p": 2, "the rest": 11}, "shares_of_the_highest_filled_state_percent": {"O 2p": 59, "Mn 3d": 35, "P 3p": 1, "the rest": 5}, "shares_of_the_lowest_empty_state_percent": {"Mn 3d": 60, "O 2p": 25, "P 3p": 2, "the rest": 12}}, "ground_state": {"method": "r²SCAN+U+rVV10", "program": "our DFT code", "energy_above_hull_meV_per_atom": 9, "magnetic_order": "antiferromagnetic"}, "notes_on_the_results": {"notes": ["What a shell has below the lowest energy that is counted, as in the 2s bands of N, O and F, is left out, so its count can be short. That limit may run through a band here, so the marks and centres of P 3p may depend on it.", "The remaining notes are on the crystal's structure and ground state.", "The crystal's relaxation moved far from the starting structure.", "The crystal's strongest bonds, judged by their lengths, formed layers before its relaxation, and now form a three-dimensional network.", "The electrons with a U may settle in several states, and this is the lowest that a search found in this cell."]}, "run_times": {"this_property": ["Our DFT code, r²SCAN+U+rVV10 single point with density of states (76 atoms, 36 k-points, 225-point k-mesh for the density of states, spin-polarised): 8.2 min on 16 vCPUs (Intel Xeon)."]}}